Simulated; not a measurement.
{"formula": "Sc2IrO6", "space_group": "P4_2/mnm", "property": "a calculation that gave no result", "of": {"calculation": "spin-polarised G₀W₀", "settings": {"start": "r²SCAN"}}, "method": {"name": "spin-polarised G₀W₀, for the crystal as relaxed in r²SCAN", "program": "VASP 6.6.1"}, "notes": ["The remaining notes are on the crystal's structure and ground state.", "The ground state's band edges weren't searched for again with spin–orbit coupling, so its gap with that may be too wide. The ground state's two gaps alone don't show whether spin–orbit coupling has inverted the bands.", "The magnetic orders were compared without spin–orbit coupling, which is strong on Ir, and can change which is lowest.", "r²SCAN can choose the wrong magnetic order, or give one to a crystal that really has none."], "caution": "The crystal's structure or ground state is in some doubt; see the notes after the results.", "structure": {"cell": {"a": 4.741, "c": 9.351}, "sites": [["Sc", "4e", 0, 0, 0.3332], ["Ir", "2a", 0, 0, 0], ["O", "4f", 0.2887, 0.2887, 0], ["O", "8j", 0.3097, 0.3097, 0.3467]], "relaxed_in": "r²SCAN", "starting_structure": "a calculated one from the Alexandria database"}, "ground_state": {"method": "r²SCAN", "program": "our DFT code", "energy_above_hull_meV_per_atom": 47, "magnetic_order": "antiferromagnetic"}, "notes_on_the_results": {"notes": ["In so large a cell the basis's effect is found with parallel spins, and with those r²SCAN+U left no gap.", "The remaining notes are on the crystal's structure and ground state.", "Without a U, the gap in r²SCAN of a compound with moments on an open d shell can be several times too narrow."]}, "run_times": {"this_calculation": ["VASP, ground state for G₀W₀, unfinished, 2 runs (18 atoms, 2 k-points): 58 s to 3.1 min each on 16 vCPUs (AMD EPYC)."]}}